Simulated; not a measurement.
{"formula": "Sr4As2O", "space_group": "I4/mmm", "property": "dielectric response", "method": {"name": "r²SCAN perturbation theory for the field, and r²SCAN+rVV10 finite displacements for the vibrations, at 0 K", "program": "dft", "known_error": "In our tests against measurements, in r²SCAN, electronic permittivities of main-group and closed-shell compounds were typically 4% too high (65 crystals), and static ones from 20 to 40 were 16% off (20, mostly measured at room temperature)."}, "notes": ["The indices and the reflectance, at normal incidence, hold well below the gap and above the vibrations, and the polarisability is by Clausius and Mossotti's relation. A single permittivity is a mean over directions, and the single index and the reflectance follow from the mean electronic permittivity. The principal indices are listed lowest first, and the birefringence is their spread.", "Tensors have x along a and y in the plane of a and b, and a Born tensor is that of the atom at its site's listed position, with a row for each direction of the field. An element's sites are numbered in the structure's order.", "The listed frequencies are harmonic, at Γ and transverse, with each degenerate set given once. Stability away from Γ wasn't calculated.", "The remaining notes are on the crystal's structure and ground state.", "The gap in r²SCAN+rVV10 is typically 20 to 30% too narrow, by our tests."], "structure": {"cell": {"a": 4.827, "c": 16.286}, "sites": [["Sr", "4c", 0, 0.5, 0], ["Sr", "4e", 0, 0, 0.1731], ["As", "4e", 0, 0, 0.3639], ["O", "2a", 0, 0, 0]], "relaxed_in": "r²SCAN+rVV10", "starting_structure": "a calculated one from the Materials Project"}, "values": {"static_permittivity": 30.7, "electronic_permittivity": 6.71, "ionic_permittivity": 24.0, "refractive_index": 2.59, "principal_refractive_indices": [2.529, 2.62, 2.62], "birefringence": 0.091, "reflectance_below_the_gap": 0.196, "electronic_polarisability_Å3_per_formula_unit": 29.7, "static_permittivity_tensor": [[24.4, 0, 0], [0, 24.4, 0], [0, 0, 43.3]], "electronic_permittivity_tensor": [[6.86, 0, 0], [0, 6.86, 0], [0, 0, 6.4]], "born_charges_e": [{"site": "Sr1", "mean": 2.34, "tensor": [[2.67, 0, 0], [0, 2.19, 0], [0, 0, 2.16]]}, {"site": "Sr2", "mean": 2.35, "tensor": [[2.39, 0, 0], [0, 2.39, 0], [0, 0, 2.28]]}, {"site": "As", "mean": -3.16, "tensor": [[-3.19, 0, 0], [0, -3.19, 0], [0, 0, -3.11]]}, {"site": "O", "mean": -3.05, "tensor": [[-3.25, 0, 0], [0, -3.25, 0], [0, 0, -2.66]]}], "infrared_active_frequencies_cm-1": [61, 67, 107, 146, 164, 215, 367], "permittivity_that_each_adds": [10.6, 5.5, 4.99, 1.55, 0.35, 0.17, 0.86], "other_optical_frequencies_cm-1": [81, 86, 97, 131, 163], "highest_polar_longitudinal_frequency_cm-1": 404}, "ground_state": {"method": "r²SCAN+rVV10", "program": "dft", "energy_above_hull_meV_per_atom": 0, "magnetic_order": "none"}, "notes_on_the_results": {"notes": ["Of the 24.0 that the ions add to the mean permittivity, 10.6 comes from the vibration at 61 cm⁻¹ (kinetic energy 53% O and 46% Sr), 5.50 from that at 67 cm⁻¹ (83% Sr and 17% As) and 4.99 from that at 107 cm⁻¹ (53% As and 46% Sr). The polar vibrations' mean frequency, weighted by what each adds and taken over inverse squares, is 72 cm⁻¹.", "The lowest optical vibration's kinetic energy is 53% O and 46% Sr, and the highest one's 88% O and 12% Sr.", "The structure's symmetry forbids piezoelectricity."]}, "run_times": {"this_property": ["r²SCAN+rVV10 finite-difference Γ-point phonons with their ground state (7 atoms, 72 k-points): 79 s on 16 vCPUs (AMD EPYC).", "r²SCAN DFPT permittivity and Born charges with their ground state (7 atoms, 72 k-points, 864-point k-mesh for the field's response in a reduced basis): 3.9 min on 4 vCPUs (AMD EPYC).", "Together these used 37 vCPU-minutes."]}}